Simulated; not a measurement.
{"formula": "MnPdO4", "space_group": "C2/m", "property": "magnetic ground state among collinear orders", "method": {"name": "r²SCAN+U+rVV10 (U = 1.7 eV on Mn)", "program": "dft", "known_error": "On oxides and halides with a U in our tests, it told rightly whether a magnet has a net moment or is an antiferromagnet in 158 of 184, missed measured ordered moments by 0.3 μB on average, and gave an order to 10 of 11 that really have none. Its competing phases and elements may have used one too. Put on one zero, their energies agreed within 0.13 meV per atom in nine of ten, but about one magnetic run in fifty ended in another state."}, "notes": ["The moments are spins alone, and a site's is that within a sphere whose radius is about 0.4 of its atom's shortest bond.", "A label such as O1 counts that element's sites, in the structure's order.", "In our tests on oxides, the gap in r²SCAN with a U missed measured ones by 0.5 eV on average, and was about as often too wide as too narrow."], "caution": "Some of these results are doubtful; see the notes after them.", "values": {"magnetic_order": "antiferromagnetic", "kind_of_order_is_decided_in_this_method": true, "net_moment_μB_per_formula_unit": 0.0, "site_moments_μB": {"Mn": [2.71, -2.71], "O1": [0.05, -0.05], "O2": [0.06, -0.06]}, "list_of_orders": [{"order": "the ground state's order (spins opposed in none of the Mn–Mn pairs at 2.94 Å, all at 5.13 Å and half at 5.23 Å)", "energy_meV_per_magnetic_atom": -7.7}, {"order": "spins opposed in all of the Mn–Mn pairs at 2.94 Å, none at 5.13 Å and half at 5.23 Å", "energy_meV_per_magnetic_atom": -3.5}, {"order": "spins opposed in half of the Mn–Mn pairs at 2.94 Å, all at 5.13 Å and half at 5.23 Å", "energy_meV_per_magnetic_atom": -3.1}, {"order": "parallel spins", "energy_meV_per_magnetic_atom": 0}]}, "structure": {"cell": {"a": 10.031, "b": 2.944, "c": 5.13, "beta": 120.54}, "sites": [["Mn", "2a", 0, 0, 0], ["Pd", "2d", 0, 0.5, 0.5], ["O", "4i", 0.1129, 0, 0.7926], ["O", "4i", 0.3896, 0, 0.7354]], "relaxed_in": "r²SCAN+U+rVV10 (U = 1.7 eV on Mn)", "starting_structure": "a calculated one from the Alexandria database"}, "ground_state": {"method": "r²SCAN+U+rVV10", "program": "dft", "energy_above_hull_meV_per_atom": 76}, "notes_on_the_results": {"notes": ["By their coarse meshes of k-points, the list's energies can be several meV off.", "Spins are parallel out to 2.94 Å, and opposed in all of the Mn–Mn pairs at 5.13 Å and in none at 5.23 Å. The spins form alternating (001) layers, 4.4 Å apart.", "This is the lowest state found from 12 collinear starts. The list's distances and energies, per Mn, are from rougher runs with fewer k-points, on the structure relaxed from parallel spins. With the two compared states relaxed and with the full k-points, this state lies 7.7 meV per Mn below parallel spins. The list leaves out further states, from +1.3 up."]}}